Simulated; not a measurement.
{"formula": "Bi8Te9", "space_group": "R-3m", "property": "Bader charges", "method": {"name": "r²SCAN+rVV10, with Bader's analysis of the density", "program": "our DFT code", "known_error": "In our tests on over 100 crystals, our DFT code's and VASP's mean charges of an element differed by 0.01 e in the median, and by about 0.3 e at most, in perchlorates, where our DFT code's match a calculation with all the electrons."}, "notes": ["Sites are numbered by element in the order of the structure's list, and are given only where an element's atoms differ by 0.05 e or more.", "A Bader charge is not an oxidation state: in a salt it's usually smaller, and in an alloy it also counts how the atoms share the space.", "Our own script averages the atoms' charges, and gives any maximum of the density on a bond between two like atoms of a non-metal or metalloid to those atoms.", "Electrons between the atoms, as in an electride, count as an atom's unless the density has a maximum there.", "The values leave out spin–orbit coupling."], "caution": "The crystal's structure or ground state is in some doubt; see the notes after the results.", "values": {"mean_charges_e": {"Bi": 0.59, "Te": -0.52}, "charges_of_unlike_sites_e": {"Bi1": 0.74, "Bi2": 0.07, "Bi3": 0.77, "Bi4": 0.76, "Te1": -0.67, "Te2": -0.43, "Te3": -0.66, "Te4": -0.44, "Te5": -0.48}, "mean_basin_volumes_Å3": {"Bi": 29.6, "Te": 39.7}}, "structure": {"cell": {"a": 4.415, "c": 105.605}, "sites": [["Bi", "6c", 0, 0, 0.1176], ["Bi", "6c", 0, 0, 0.1745], ["Bi", "6c", 0, 0, 0.3526], ["Bi", "6c", 0, 0, 0.4126], ["Te", "3a", 0, 0, 0], ["Te", "6c", 0, 0, 0.0632], ["Te", "6c", 0, 0, 0.2348], ["Te", "6c", 0, 0, 0.298], ["Te", "6c", 0, 0, 0.4672]], "relaxed_in": "r²SCAN+rVV10", "starting_structure": "a calculated one from the Materials Project"}, "ground_state": {"method": "r²SCAN+rVV10", "program": "our DFT code", "energy_above_hull_meV_per_atom": 1, "magnetic_order": "none"}, "notes_on_the_results": {"notes": ["The remaining notes are on the crystal's structure and ground state.", "The ground state's bands, in r²SCAN+rVV10, touch or overlap only slightly, and that functional can close a real gap.", "Spin–orbit coupling takes the ground state's density of states at the Fermi level from 0.01 to 0.07 per eV per atom."]}, "run_times": {"this_property": ["Our DFT code, r²SCAN+rVV10 single point with Bader charges (17 atoms, 100 k-points): 16 s on 16 vCPUs (AMD EPYC)."]}}